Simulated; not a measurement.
{"formula": "RbSbTe2", "space_group": "R-3m", "property": "spin–orbit splittings at the band edges", "method": {"name": "r²SCAN with spin–orbit coupling", "program": "dft", "known_error": "In our tests on 11 semiconductors with no atom heavier than tellurium, r²SCAN's split-off energies were typically 5% under the measured ones (in Carrier and Wei, arXiv:cond-mat/0403409), while its gaps are usually too narrow, and its spin splittings have had only one test against measurement (Sakano et al., arXiv:1205.3005)."}, "notes": ["The bands, and so the gap, were made self-consistent with spin–orbit coupling, with no atom moved.", "The crystal has an inversion, which with time reversal keeps every level twofold, so no band's spins are split.", "Coordinates of k are in the reciprocal axes of the conventional cell.", "The remaining notes are on the crystal's structure and ground state.", "Without spin–orbit coupling, a narrow gap in r²SCAN+rVV10 of a compound of Sb, Te, Hg or Tl can be too wide as well as too narrow.", "With spin–orbit coupling a gap in r²SCAN+rVV10 is usually too narrow, so it needn't be nearer the real one than the gap without."], "values": {"r²SCAN_gap_without_the_coupling_eV": 0.97, "r²SCAN_gap_with_the_coupling_eV": 0.81, "valence_top_at": "near k = (0, 0.18, 0.59)", "conduction_bottom_at": "zone-boundary point k = (0, 0, 1.5)", "valence_spin_splitting_meV": 0, "valence_spin_splitting_coefficient_α_eV_Å": 0, "conduction_spin_splitting_meV": 0, "conduction_spin_splitting_coefficient_α_eV_Å": 0}, "structure": {"cell": {"a": 4.47, "c": 25.549}, "sites": [["Rb", "3a", 0, 0, 0], ["Sb", "3b", 0, 0, 0.5], ["Te", "6c", 0, 0, 0.2335]], "relaxed_in": "r²SCAN+rVV10", "starting_structure": "a calculated one, made by putting other elements into a structure from the Materials Project or the Crystallography Open Database and relaxing it with the learned potential PET-OMat"}, "ground_state": {"method": "r²SCAN+rVV10", "program": "dft", "energy_above_hull_meV_per_atom": 0, "magnetic_order": "none"}, "notes_on_the_results": {"notes": ["Without the coupling, neither edge is a threefold level that lies clear of the other bands, so no split-off energy is given."]}, "run_times": {"this_property": ["r²SCAN single point, 2 runs (4 atoms): 4 s (64 k-points) and 8 s (338 k-points) on 4 vCPUs (Intel Xeon 6975P-C).", "r²SCAN single point with band energies, 4 runs (4 atoms, 196 k-points): from 6 s (bands at 33 k-points) to 17 s (bands at 15 k-points) on 4 vCPUs, summing to 46 s.", "r²SCAN+SOC single point with band energies (4 atoms, 108 k-points, with a search for the band edges over many further k-points): 15 s on 16 vCPUs (Intel Xeon).", "Together these used 7.9 vCPU-minutes."]}}